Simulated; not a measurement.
{"formula": "Cs3NaAg2F9", "space_group": "P-3m1", "property": "band gap", "method": {"name": "HSE06, without phonons or spin–orbit coupling", "program": "dft", "known_error": "We have no test on such magnets, and in our tests on 44 magnetic insulators of 3d metals HSE06 missed the measured gap by 0.7 eV on average."}, "notes": ["Whether the gap is direct is judged in the zone of the magnetic cell, which is twice as large as the crystal's primitive cell and folds its bands.", "The remaining notes are on the crystal's structure and ground state.", "r²SCAN can choose the wrong magnetic order, or give one to a crystal that really has none."], "caution": "The crystal's structure or ground state is in some doubt; see the notes after the results.", "structure": {"cell": {"a": 6.242, "c": 7.651}, "sites": [["Cs", "1a", 0, 0, 0], ["Cs", "2d", "1/3", "2/3", 0.3447], ["Na", "1b", 0, 0, 0.5], ["Ag", "2d", "1/3", "2/3", 0.8397], ["F", "3e", 0.5, 0, 0], ["F", "6i", 0.1725, 0.8275, 0.6806]], "relaxed_in": "r²SCAN", "starting_structure": "a calculated one from the Alexandria database"}, "values": {"band_gap_eV": 1.02, "gap_type": "indirect", "least_direct_gap_eV": 1.08, "sizes_of_the_largest_moments_within_atomic_spheres_μB": {"Ag": 0.76, "F": 0.21}}, "ground_state": {"method": "r²SCAN", "program": "dft", "energy_above_hull_meV_per_atom": 16, "band_gap_eV": 0.48, "magnetic_order": "antiferromagnetic"}, "notes_on_the_results": {"notes": ["The remaining notes are on the crystal's structure and ground state.", "In its magnetic order, a distortion strains the crystal by up to 1.6% and shifts atoms by up to 0.06 Å, which is averaged out in the structure that is given."]}, "run_times": {"this_property": ["HSE06 single point with band energies (30 atoms, 24 k-points, bands at 7 k-points, spin-polarised): 76 s on 32 vCPUs (Intel Xeon)."]}}